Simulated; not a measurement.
{"material": "β-Al₀.₂₅Ga₁.₇₅O₃/β-Ga₂O₃ on β-Al₀.₂₅In₀.₂₅Ga₁.₅O₃(001)", "family": "junctions of β-Ga₂O₃'s alloys", "design": {"substrate": "beta-Al0.25In0.25Ga1.5O3", "face": "001", "first": "beta-Al0.25Ga1.75O3", "second": "beta-Ga2O3"}, "junction": "β-Al₀.₂₅Ga₁.₇₅O₃/β-Ga₂O₃ on β-Al₀.₂₅In₀.₂₅Ga₁.₅O₃(001)", "structure": "β-gallia", "substrate": "β-Al₀.₂₅In₀.₂₅Ga₁.₅O₃", "face": "(001)", "method": {"program": "dft", "version": "0.2.0 for most permittivities and relaxations of superlattices", "settings": "PAW at 520 eV. Each layer is relaxed in r²SCAN as a strained bulk crystal. Its band edges are those of a dielectric-dependent hybrid, which is PBE0 with its share of exact exchange set once to the inverse of the layer's electronic permittivity in r²SCAN. r²SCAN adds the shifts from a finer k-mesh and from spin–orbit coupling. The potentials at the atoms of an r²SCAN superlattice line up the two layers, whose middles are held while the interfaces relax, and the barriers are the mean of its two interfaces'."}, "check_against_measurements": {"summary": "The barrier for electrons was compared with 10 measured junctions of β-(Al,Ga)₂O₃ on β-Ga₂O₃ (Bhuiyan et al., 2020, 2021 and 2023; Wakabayashi et al., 2018), each a valence offset from photoemission plus measured gaps, with up to 52% Al, which was rounded to eighths. Its mean error was 0.07 eV in a value and 0.12 eV in a change between two junctions, but nine of the ten come from one laboratory and are uncertain by 0.15 to 0.2 eV, and four are on (100), which isn't offered here since its calculated value depends by up to 0.2 eV on where the alloy's cell is cut. The barrier for holes, on which the type of alignment rests, failed its check, and the face's effect, alloys with In or more Al, other substrates and the gaps are unchecked.", "properties": {"barrier for electrons": {"bar": "met", "least_change_taken_as_resolved": "0.2 eV"}}, "failed": {"barrier for holes": "an error in a change of 0.133 eV, against a bar of 0.06 and 0.125 for predicting no change"}}, "warnings": "An alloy is one small ordered cell, the interfaces are undoped, and the atoms don't vibrate. Whether a layer could be grown, or would relax its strain, separate or take another structure, is untested.", "definitions": "The barrier for electrons is the second layer's conduction edge less the first's, and that for holes is the first's valence edge less the second's. Of the four methods, the last is the result, and the only one that the check against measurements speaks of. The substrate only sets the lattice in the plane. Strain is positive under tension, against a lattice that in an alloy is interpolated linearly between calculated ones.", "barriers_from_the_first_layer_into_the_second_eV": {"r²SCAN": {"electrons": -0.157, "holes": 0.064}, "HSE06": {"electrons": -0.144, "holes": 0.062}, "dielectric-dependent hybrid": {"electrons": -0.172, "holes": 0.014}, "that hybrid with spin–orbit coupling": {"electrons": -0.172, "holes": 0.014}}, "calculated_alignment": "between straddling and staggered, as one barrier is under 0.1 eV", "layers": [{"material": "β-Al₀.₂₅Ga₁.₇₅O₃", "is_an_ordered_model_of_an_alloy": true, "strains_along_the_cell_vectors_in_the_plane_percent": [1.49, 1.55], "principal_strains_in_the_plane_percent": [1.49, 1.55], "strain_along_the_growth_percent": -0.89, "mean_bonds_A": {"Al–O": 1.96, "Ga–O": 2.009, "Ga–O in tetrahedra": 1.853}, "electronic_permittivity_r2scan": 3.69, "share_of_exact_exchange": 0.271, "orbitals_of_the_edges_r2scan": {"valence": {"O 2p": 0.986, "Ga 3d": 0.011}, "conduction": {"O 2s": 0.31, "O 2p": 0.026, "Al 3s": 0.041, "Ga 4s": 0.614, "Ga 4p": 0.009}}, "gap_eV": {"r²SCAN": 2.986, "HSE06": 4.121, "dielectric-dependent hybrid": 5.054, "that hybrid with spin–orbit coupling": 5.055}, "structure_before_relaxing_A": {"symbols": ["O", "O", "O", "O", "O", "O", "O", "O", "O", "O", "O", "O", "Al", "Ga", "Ga", "Ga", "Ga", "Ga", "Ga", "Ga"], "cell": [[12.38, 0.0, 0.0], [0.0, 3.07, 0.0], [-1.371341, 0.0, 5.566323]], "positions": [[1.891852, 0.0, 0.612296], [8.081852, 1.535, 0.612296], [5.788045, 0.0, 1.430545], [11.978045, 1.535, 1.430545], [9.638984, 0.0, 2.432483], [3.448984, 1.535, 2.432483], [1.369675, 0.0, 3.13384], [7.559675, 1.535, 3.13384], [5.220613, 0.0, 4.135778], [-0.969387, 1.535, 4.135778], [9.116806, 0.0, 4.954027], [2.926806, 1.535, 4.954027], [7.740199, 0.0, 1.747825], [1.550199, 1.535, 1.747825], [3.26846, 0.0, 3.818497], [9.45846, 1.535, 3.818497], [10.984675, 0.0, 1.141096], [4.794675, 1.535, 1.141096], [0.023984, 0.0, 4.425227], [6.213984, 1.535, 4.425227]]}, "structure_after_relaxing_A": {"symbols": ["O", "O", "O", "O", "O", "O", "O", "O", "O", "O", "O", "O", "Al", "Ga", "Ga", "Ga", "Ga", "Ga", "Ga", "Ga"], "cell": [[12.38, 0.0, 0.0], [0.0, 3.07, 0.0], [-1.406181, 0.0, 5.567207]], "positions": [[1.838091, -0.0, 0.595404], [8.003946, 1.535, 0.653822], [5.858084, 0.0, 1.457481], [11.963931, 1.535, 1.433004], [9.552743, -0.0, 2.379692], [3.44382, 1.535, 2.420403], [1.366887, 0.0, 3.149559], [7.537613, 1.535, 3.111632], [5.206306, 0.0, 4.138588], [-1.027169, 1.535, 4.109577], [9.095366, 0.0, 4.948459], [2.958566, 1.535, 4.985203], [7.713601, -0.0, 1.749611], [1.529626, 1.535, 1.7431], [3.280337, 0.0, 3.83467], [9.423041, 1.535, 3.799383], [10.972543, -0.0, 1.154546], [4.859118, 1.535, 1.186875], [-0.0341, -0.0, 4.391562], [6.195837, 1.535, 4.429497]]}}, {"material": "β-Ga₂O₃", "is_an_ordered_model_of_an_alloy": false, "strains_along_the_cell_vectors_in_the_plane_percent": [1.03, 1.02], "principal_strains_in_the_plane_percent": [1.02, 1.03], "strain_along_the_growth_percent": -0.62, "mean_bonds_A": {"Ga–O": 2.007, "Ga–O in tetrahedra": 1.85}, "electronic_permittivity_r2scan": 3.79, "share_of_exact_exchange": 0.264, "orbitals_of_the_edges_r2scan": {"valence": {"O 2p": 0.986, "Ga 3d": 0.012}, "conduction": {"O 2s": 0.315, "O 2p": 0.009, "Ga 4s": 0.666, "Ga 4p": 0.009}}, "gap_eV": {"r²SCAN": 2.893, "HSE06": 4.038, "dielectric-dependent hybrid": 4.896, "that hybrid with spin–orbit coupling": 4.896}, "structure_before_relaxing_A": {"symbols": ["O", "O", "O", "O", "O", "O", "O", "O", "O", "O", "O", "O", "Ga", "Ga", "Ga", "Ga", "Ga", "Ga", "Ga", "Ga"], "cell": [[12.38, 0.0, 0.0], [0.0, 3.07, 0.0], [-1.378174, 0.0, 5.606695]], "positions": [[1.891101, 0.0, 0.616736], [8.081101, 1.535, 0.616736], [5.786289, 0.0, 1.440921], [11.976289, 1.535, 1.440921], [9.635998, 0.0, 2.450126], [3.445998, 1.535, 2.450126], [1.365828, 0.0, 3.156569], [7.555828, 1.535, 3.156569], [5.215537, 0.0, 4.165774], [-0.974463, 1.535, 4.165774], [9.110725, 0.0, 4.989958], [2.920725, 1.535, 4.989958], [7.738053, 0.0, 1.760502], [1.548053, 1.535, 1.760502], [3.263773, 0.0, 3.846193], [9.453773, 1.535, 3.846193], [10.983274, 0.0, 1.149372], [4.793274, 1.535, 1.149372], [0.018552, 0.0, 4.457322], [6.208552, 1.535, 4.457322]]}, "structure_after_relaxing_A": {"symbols": ["O", "O", "O", "O", "O", "O", "O", "O", "O", "O", "O", "O", "Ga", "Ga", "Ga", "Ga", "Ga", "Ga", "Ga", "Ga"], "cell": [[12.38, 0.0, 0.0], [0.0, 3.07, 0.0], [-1.393888, 0.0, 5.606156]], "positions": [[1.854858, 0.0, 0.607757], [8.044858, 1.535, 0.607757], [5.790825, 0.0, 1.445993], [11.980825, 1.535, 1.445993], [9.61976, 0.0, 2.438376], [3.42976, 1.535, 2.438376], [1.366352, 0.0, 3.16778], [7.556352, 1.535, 3.16778], [5.195288, 0.0, 4.160163], [-0.994712, 1.535, 4.160163], [9.131255, 0.0, 4.998399], [2.941255, 1.535, 4.998399], [7.718134, 0.0, 1.758365], [1.528134, 1.535, 1.758365], [3.267978, 0.0, 3.84779], [9.457978, 1.535, 3.84779], [10.99381, 0.0, 1.166445], [4.80381, 1.535, 1.166445], [-0.007698, 0.0, 4.439711], [6.182302, 1.535, 4.439711]]}}], "superlattice": {"thicknesses_A": {"β-Al₀.₂₅Ga₁.₇₅O₃": 13.9, "β-Ga₂O₃": 14.0}, "atoms_held": [1, 4, 7, 10, 13, 16, 19, 21, 23, 25, 26, 28, 31, 34, 37, 39, 41, 44, 46, 48, 51, 53, 54, 56, 58, 60, 63, 66, 69, 72, 75, 78, 80, 82, 85, 88, 91, 93, 95, 98], "structure_before_relaxing_A": {"symbols": ["O", "O", "O", "O", "O", "O", "O", "O", "O", "O", "O", "O", "O", "O", "O", "O", "O", "O", "O", "O", "O", "O", "O", "O", "O", "O", "O", "O", "O", "O", "Al", "Al", "Al", "Ga", "Ga", "Ga", "Ga", "Ga", "Ga", "Ga", "Ga", "Ga", "Ga", "Ga", "Ga", "Ga", "Ga", "Ga", "Ga", "Ga", "O", "O", "O", "O", "O", "O", "O", "O", "O", "O", "O", "O", "O", "O", "O", "O", "O", "O", "O", "O", "O", "O", "O", "O", "O", "O", "O", "O", "O", "O", "Ga", "Ga", "Ga", "Ga", "Ga", "Ga", "Ga", "Ga", "Ga", "Ga", "Ga", "Ga", "Ga", "Ga", "Ga", "Ga", "Ga", "Ga", "Ga", "Ga"], "cell": [[12.38, 0.0, 0.0], [0.0, 3.07, 0.0], [5.379828, 0.0, 27.933408]], "positions": [[1.838091, 0.0, 0.595404], [12.81191, 0.0, 6.162611], [11.405729, 0.0, 11.729818], [8.003946, 1.535, 0.653822], [6.597765, 1.535, 6.221029], [5.191584, 1.535, 11.788236], [5.858084, 0.0, 1.457481], [4.451903, 0.0, 7.024688], [3.045722, 0.0, 12.591895], [11.963931, 1.535, 1.433004], [10.55775, 1.535, 7.000211], [9.151569, 1.535, 12.567418], [9.552743, 0.0, 2.379692], [8.146562, 0.0, 7.946899], [6.740381, 0.0, 13.514106], [3.44382, 1.535, 2.420403], [2.037639, 1.535, 7.98761], [13.011458, 1.535, 13.554817], [1.366887, 0.0, 3.149559], [12.340706, 0.0, 8.716766], [7.537613, 1.535, 3.111632], [6.131432, 1.535, 8.678839], [5.206306, 0.0, 4.138588], [3.800125, 0.0, 9.705795], [11.352831, 1.535, 4.109577], [9.94665, 1.535, 9.676784], [9.095366, 0.0, 4.948459], [7.689185, 0.0, 10.515666], [2.958566, 1.535, 4.985203], [13.932385, 1.535, 10.55241], [7.713601, 0.0, 1.749611], [6.30742, 0.0, 7.316818], [4.901239, 0.0, 12.884025], [1.529626, 1.535, 1.7431], [12.503445, 1.535, 7.310307], [11.097264, 1.535, 12.877514], [3.280337, 0.0, 3.83467], [1.874156, 0.0, 9.401877], [9.423041, 1.535, 3.799383], [8.01686, 1.535, 9.36659], [10.972543, 0.0, 1.154546], [9.566362, 0.0, 6.721753], [8.160181, 0.0, 12.28896], [4.859118, 1.535, 1.186875], [3.452937, 1.535, 6.754082], [14.426756, 1.535, 12.321289], [12.3459, 0.0, 4.391562], [10.939719, 0.0, 9.958769], [6.195837, 1.535, 4.429497], [4.789656, 1.535, 9.996704], [10.022461, 0.0, 17.328853], [8.628573, 0.0, 22.935009], [3.832461, 1.535, 17.328853], [14.818573, 1.535, 22.935009], [13.958428, 0.0, 18.167089], [12.56454, 0.0, 23.773245], [7.768428, 1.535, 18.167089], [6.37454, 1.535, 23.773245], [5.407363, 0.0, 19.159472], [16.393475, 0.0, 24.765628], [11.597363, 1.535, 19.159472], [10.203475, 1.535, 24.765628], [10.927843, 0.0, 14.28272], [9.533955, 0.0, 19.888876], [8.140067, 0.0, 25.495032], [4.737843, 1.535, 14.28272], [15.723955, 1.535, 19.888876], [14.330067, 1.535, 25.495032], [14.756779, 0.0, 15.275103], [13.362891, 0.0, 20.881259], [11.969003, 0.0, 26.487415], [8.566779, 1.535, 15.275103], [7.172891, 1.535, 20.881259], [5.779003, 1.535, 26.487415], [6.312746, 0.0, 16.113339], [4.918858, 0.0, 21.719495], [15.90497, 0.0, 27.325651], [12.502746, 1.535, 16.113339], [11.108858, 1.535, 21.719495], [9.71497, 1.535, 27.325651], [15.885737, 0.0, 18.479461], [14.491849, 0.0, 24.085617], [9.695737, 1.535, 18.479461], [8.301849, 1.535, 24.085617], [12.829469, 0.0, 14.96273], [11.435581, 0.0, 20.568886], [10.041693, 0.0, 26.175042], [6.639469, 1.535, 14.96273], [5.245581, 1.535, 20.568886], [16.231693, 1.535, 26.175042], [6.781413, 0.0, 17.887541], [5.387525, 0.0, 23.493697], [12.971413, 1.535, 17.887541], [11.577525, 1.535, 23.493697], [9.553793, 0.0, 15.554651], [8.159905, 0.0, 21.160807], [6.766017, 0.0, 26.766963], [3.363793, 1.535, 15.554651], [14.349905, 1.535, 21.160807], [12.956017, 1.535, 26.766963]]}, "structure_after_relaxing_A": {"symbols": ["O", "O", "O", "O", "O", "O", "O", "O", "O", "O", "O", "O", "O", "O", "O", "O", "O", "O", "O", "O", "O", "O", "O", "O", "O", "O", "O", "O", "O", "O", "Al", "Al", "Al", "Ga", "Ga", "Ga", "Ga", "Ga", "Ga", "Ga", "Ga", "Ga", "Ga", "Ga", "Ga", "Ga", "Ga", "Ga", "Ga", "Ga", "O", "O", "O", "O", "O", "O", "O", "O", "O", "O", "O", "O", "O", "O", "O", "O", "O", "O", "O", "O", "O", "O", "O", "O", "O", "O", "O", "O", "O", "O", "Ga", "Ga", "Ga", "Ga", "Ga", "Ga", "Ga", "Ga", "Ga", "Ga", "Ga", "Ga", "Ga", "Ga", "Ga", "Ga", "Ga", "Ga", "Ga", "Ga"], "cell": [[12.38, 0.0, 0.0], [0.0, 3.07, 0.0], [5.379828, 0.0, 27.933408]], "positions": [[1.844185, 0.0, 0.596007], [12.81191, 0.0, 6.162611], [11.40148, -0.0, 11.732053], [7.992702, 1.535, 0.650555], [6.597765, 1.535, 6.221029], [5.194859, 1.535, 11.791635], [5.850361, -0.0, 1.448938], [4.451903, 0.0, 7.024688], [3.049488, 0.0, 12.601257], [11.966146, 1.535, 1.43646], [10.55775, 1.535, 7.000211], [9.147827, 1.535, 12.573198], [9.550273, -0.0, 2.376602], [8.146562, 0.0, 7.946899], [6.744053, 0.0, 13.528464], [3.443807, 1.535, 2.41905], [2.037639, 1.535, 7.98761], [13.011741, 1.535, 13.555109], [1.367402, 0.0, 3.15027], [12.340706, 0.0, 8.716766], [7.534997, 1.535, 3.109599], [6.131432, 1.535, 8.678839], [5.206426, 0.0, 4.13861], [3.800125, 0.0, 9.705795], [11.352037, 1.535, 4.110403], [9.94665, 1.535, 9.676784], [9.095366, 0.0, 4.948459], [7.689422, 0.0, 10.518684], [2.958566, 1.535, 4.985203], [13.935165, 1.535, 10.554663], [7.707376, -0.0, 1.746798], [6.30742, 0.0, 7.316818], [4.90946, 0.0, 12.889403], [1.529943, 1.535, 1.741577], [12.503445, 1.535, 7.310307], [11.091083, 1.535, 12.879455], [3.28069, -0.0, 3.832893], [1.874156, 0.0, 9.401877], [9.421994, 1.535, 3.796317], [8.01686, 1.535, 9.36659], [10.97486, 0.0, 1.154648], [9.566362, 0.0, 6.721753], [8.157652, 0.0, 12.293994], [4.851563, 1.535, 1.176292], [3.452937, 1.535, 6.754082], [14.429085, 1.535, 12.322891], [12.3459, 0.0, 4.391562], [10.939312, -0.0, 9.958995], [6.195837, 1.535, 4.429497], [4.790831, 1.535, 9.997765], [10.0157, -0.0, 17.32414], [8.628573, 0.0, 22.935009], [3.838095, 1.535, 17.327972], [14.818573, 1.535, 22.935009], [13.958428, 0.0, 18.167089], [12.563971, -0.0, 23.767167], [7.768428, 1.535, 18.167089], [6.376318, 1.535, 23.773682], [5.407363, 0.0, 19.159472], [16.391042, -0.0, 24.761164], [11.597363, 1.535, 19.159472], [10.206178, 1.535, 24.76839], [10.930666, 0.0, 14.286315], [9.533955, 0.0, 19.888876], [8.146022, 0.0, 25.499091], [4.733181, 1.535, 14.253995], [15.723955, 1.535, 19.888876], [14.326453, 1.535, 25.498537], [14.764901, 0.0, 15.283055], [13.362891, 0.0, 20.881259], [11.982232, 0.0, 26.487681], [8.553062, 1.535, 15.264116], [7.172891, 1.535, 20.881259], [5.772532, 1.535, 26.479303], [6.30588, -0.0, 16.109267], [4.918858, 0.0, 21.719495], [15.891654, -0.0, 27.315117], [12.505942, 1.535, 16.113795], [11.108858, 1.535, 21.719495], [9.739258, 1.535, 27.338177], [15.885737, 0.0, 18.479461], [14.486413, -0.0, 24.08781], [9.695737, 1.535, 18.479461], [8.306674, 1.535, 24.088901], [12.839196, 0.0, 14.966602], [11.435581, 0.0, 20.568886], [10.0543, 0.0, 26.183482], [6.619932, 1.535, 14.956329], [5.245581, 1.535, 20.568886], [16.226736, 1.535, 26.166385], [6.779804, -0.0, 17.886181], [5.387525, 0.0, 23.493697], [12.97259, 1.535, 17.888628], [11.577525, 1.535, 23.493697], [9.545391, -0.0, 15.55079], [8.159905, 0.0, 21.160807], [6.760318, -0.0, 26.756219], [3.378286, 1.535, 15.550553], [14.349905, 1.535, 21.160807], [12.965373, 1.535, 26.793747]]}}, "run_times": ["r²SCAN relaxation of a strained layer in the DFT code, 2 runs (20 atoms): 14 to 63 s each on 16 vCPUs (AMD EPYC).", "r²SCAN bands and permittivity of a strained layer in the DFT code, 2 runs (20 atoms): 77 to 127 s each on 16 vCPUs (AMD EPYC, Intel Xeon).", "r²SCAN, HSE06, dielectric-dependent hybrid and spin–orbit levels of a strained layer in the DFT code, 2 runs (20 atoms): 59 to 81 s each on 16 vCPUs (AMD EPYC).", "r²SCAN relaxation of the superlattice (100 atoms): 71 s on 16 vCPUs (AMD EPYC)."]}